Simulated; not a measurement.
{"formula": "In2Se3", "space_group": "P6_1", "property": "a calculation that gave no result", "of": {"calculation": "a search for hops in a learned potential", "settings": {"ion": "In", "by": "interstitial"}}, "method": {"name": "a search for hops in a learned potential, for the crystal as relaxed in r²SCAN+rVV10", "program": "UPET 0.3.1, and the DFT code"}, "notes": ["The remaining notes are on the crystal's structure and ground state.", "The gap in r²SCAN+rVV10 is typically 20 to 30% too narrow, by our tests."], "structure": {"cell": {"a": 7.192, "c": 19.346}, "sites": [["In", "6a", 0.0096, 0.3109, 0], ["In", "6a", 0.0167, 0.6717, 0.1389], ["Se", "6a", 0.0305, 0.6643, 0.3514], ["Se", "6a", 0.0418, 0.6946, 0.0029], ["Se", "6a", 0.0748, 0.346, 0.1462]], "relaxed_in": "r²SCAN+rVV10", "starting_structure": "a measured one from the Crystallography Open Database"}, "ground_state": {"method": "r²SCAN+rVV10", "program": "dft", "energy_above_hull_meV_per_atom": 0, "magnetic_order": "none"}, "notes_on_the_results": {"notes": ["No barrier is given for interstitial In, since the search in the learned potential failed to reach the saddle of a hop that may decide the barrier, and a second search, in PET-OMat, gave no sound path either. So DFT had no sound path to calculate. The search ran in the learned potential PET-MAD, in a supercell of 90 atoms that repeats every 12.5 Å, with the crystal's lattice held. The interstitial and its saddles were then relaxed again in a cell of 270 atoms (21.6 Å), whose energies are given. The potential has no notion of charge. The interstitial can rest in several forms. Form A is a pair of In atoms 5.06 Å apart that share one In2 site. Form B, which is 0.01 eV lower, is at (0.01, 0.35, 0.29), with 4 Se at 2.56 to 2.62 Å. Form C, which is 0.38 eV higher, is spread out, with 3 In atoms off their sites in place of 2, whose sites span 4.03 Å. Form D, which is 0.64 eV higher, is at (0.42, 0.54, 0.10), with 4 Se at 2.59 to 2.84 Å and 4 In at 3.34 to 3.69 Å. Form F, which is 0.63 eV higher, is a pair of In atoms 3.62 Å apart that share one In2 site. Form E is 1.02 eV higher and G is 1.10 eV higher. Energies are counted from the interstitial's lowest form. The interstitial's lowest hops are one from form C to form F, in which 4 atoms move, but not in step, by 3.28, 1.29, 1.05 and 1.05 Å, with its saddle at 0.82 eV in the smaller cell; one from form A to form C, in which 2 atoms move together, by 1.61 and 1.05 Å, at 0.82 eV in the smaller cell; one from form B to form C, in which 3 atoms move, but not in step, by 1.62, 1.05 and 1.05 Å, at 0.84 eV in the smaller cell; one from form B to form F, in which 2 atoms move together, by 2.36 and 1.29 Å, at 0.88 eV; one from form B to form C, in which 3 atoms move, but not in step, by 2.88, 1.05 and 1.05 Å, at 0.91 eV. A saddle that is given only for the smaller cell couldn't be followed into the larger. Of 74 candidate hops, 26 were followed to a saddle. The search dropped 10 of the 74 beforehand, for lying over about 5 eV halfway or for sliding to another resting place. As the potential relaxes them, without DFT, the hops that it followed to a saddle cross the crystal along c at 0.91 eV, which is at best an upper limit. That figure doesn't count as a value. Halfway along, and roughly relaxed by the potential in the smaller cell, 2 hops whose saddles weren't reached lie at 0.59 eV (though its saddle is probably over 0.74) and 0.79 eV. The search broke down there, so that is no result. The search was then repeated with PET-OMat as the potential. As the potential relaxes them, without DFT, the hops that it followed to a saddle cross the crystal along c at 0.73 eV, which fails a check and may be far off. That figure doesn't count as a value. Halfway along, and roughly relaxed by the potential in the smaller cell, 2 hops whose saddles weren't reached lie at 0.54 eV and 0.74 eV. The search broke down there, so that is no result. Every barrier, place, length and energy here, but the perfect crystal's, comes from structures that the learned potential relaxed and DFT didn't. Fixed settings of the search for hops, unless a run says otherwise: BFGS relaxes the defect's forms to 0.015 eV/Å or for 150 steps, whichever comes first. Each hop is first relaxed halfway along, in up to 5 of the roomiest ways past the atoms in between. Only hops that may bear on a barrier, and a few more, get a band, by one of those ways. Another way gets one only if its middle lies below that band's top, so a lower way can be missed. A band starts with 5 to 9 images between its ends, and has springs of 1 eV/Å² and the improved tangent. FIRE moves it to 0.3 eV/Å or for 25 steps, and then, with its top image climbing and looser limits for the others, to 0.04 eV/Å or for 80 steps. A band that passes a resting place is split there. A top image that hasn't settled is then moved on its own, by BFGS. A hop is given up if its ends relax to other places, if over 0.12 eV/Å is left on its top image, or if an atom jumps over 2.2 Å between images. In a larger cell BFGS relaxes each form and saddle to 0.01 eV/Å or for 110 steps, with a saddle kept from moving along its unstable mode, or along its band if none is found. It counts as lost there if its fastest atom's distance to one of its 4 nearest neighbours changes by over 0.3 Å. Any band still running 120 minutes into the search is stopped, and so is any relaxation at 180 minutes. Fixed settings of the denser bands in PET-MAD: up to 12 hops that still have no saddle, and may decide the easiest path or the barrier that was asked for, get such bands from two starts, and keep the lower. Those have 7 to 35 images between their ends, whatever number the run has set, and springs of 5 eV/Å². FIRE moves them whole for up to 250 steps, and only then do their top images climb, by BFGS. They are given up 220 minutes into the search, and in this potential the search's other two limits on time are 180 minutes longer than usual. Within one search, any second potential only recalculates the energies, with no atom moved, and its figures aren't given here."]}, "run_times": {"this_calculation": ["The learned potential PET-MAD, relaxations and nudged elastic bands for an interstitial's hops, then single points of the smaller cell in PET-OMat (91 atoms, at least 26 paths, minima and saddles relaxed again with 271 atoms): 4.4 h on 16 vCPUs (AMD EPYC).", "The learned potential PET-OMat, relaxations and nudged elastic bands for an interstitial's hops, then single points of the smaller cell in PET-MAD (91 atoms, at least 32 paths, minima and saddles relaxed again with 271 atoms): 4.2 h on 16 vCPUs (AMD EPYC).", "Together these used 138 vCPU-hours."]}}